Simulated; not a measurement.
{"formula": "VNiP", "space_group": "Pnma", "property": "surface energy and work function", "of": {"face": "(1 1 0)", "termination": "P, with Ni at 0.37 Å beneath it as cut"}, "method": {"name": "r²SCAN on a slab", "program": "dft", "known_error": "In our r²SCAN tests on four faces of Fe and Ni, work functions were 0.25 to 1.0 eV too low, and Fe's mean surface energy matched measurement; other magnets' are untested."}, "notes": ["The slab was started in the crystal's magnetic order, and no other was tried at the face.", "The surface stress is rough: in our test on one face of a metal, it went from 0.8 to 1.9 N/m with the mesh and the thickness.", "The moments are sizes, for each element's outermost atoms, however deep those lie. Each is within a sphere whose radius is about 0.4 of its atom's shortest bond, so a change in that bond at the face changes the value by that alone.", "The cut isn't flat, but goes round some atoms.", "The slab is bare and stoichiometric. A learned potential (PET-OMat) chose its cut and starting positions, from which r²SCAN relaxed it. A reconstruction may have been missed, and no other thickness was tried."], "caution": "The crystal's structure or ground state is in some doubt; see the notes after the results.", "structure": {"cell": {"a": 5.85, "b": 3.515, "c": 6.807}, "sites": [["V", "4c", 0.0273, 0.25, 0.1686], ["Ni", "4c", 0.1437, 0.25, 0.5649], ["P", "4c", 0.2654, 0.25, 0.8748]], "relaxed_in": "r²SCAN", "starting_structure": "a calculated one from the Materials Project", "slab": {"atoms": 96, "thickness_A": 12.1, "surface_cell": {"a": 9.63, "b": 9.65, "gamma": 90.2}}}, "values": {"surface_energy_J_per_m2": 2.02, "work_function_eV": 4.57, "tensile_surface_stress_averaged_over_directions_N_per_m": 1.9, "outer_atoms_move_out_from_slab_middle_A": {"P": -0.06}, "moment_within_spheres_of_topmost_atoms_μB": {"V": 1.94}, "their_moment_within_spheres_in_the_crystal_μB": {"V": 1.28}}, "ground_state": {"method": "r²SCAN", "program": "dft", "energy_above_hull_meV_per_atom": 0, "magnetic_order": "antiferromagnetic"}, "notes_on_the_results": {"notes": ["The cut breaks 21.5 V–Ni (2.69 to 2.75 Å), 17.2 V–P (2.47 to 2.56 Å), 12.9 Ni–P (2.24 to 2.25 Å), 8.6 V–V (2.90 to 3.13 Å) and 4.3 Ni–Ni (2.59 Å) bonds per nm², for the two new faces together.", "The remaining notes are on the crystal's structure and ground state.", "Only some starts reach its moments, and DFT often gives such a metal moments that the real one lacks, so this one's may not be real."]}, "run_times": {"this_property": ["The learned potential PET-OMat, first guess at the structure, which DFT may not use (24 atoms): 8 s on 4 vCPUs (AMD EPYC).", "The learned potential PET-OMat, screening and relaxations of candidate slabs, 3 runs (at most 96 atoms): from 78 s to 2.8 min (both of those: 1 face) on 16 vCPUs, summing to 6.7 min.", "r²SCAN relaxation in a fixed cell, 3 runs (spin-polarised, cell with vacuum): from 89 s (48 atoms, 30 k-points, 5 steps) to 4.4 min (96 atoms, 16 k-points, 6 steps) on 16 vCPUs (AMD EPYC), summing to 7.8 min.", "r²SCAN single point, 6 runs (spin-polarised): from 69 s (24 atoms, 768 k-points) to 8.2 min (96 atoms, 36 k-points, cell with vacuum) on 16 vCPUs (AMD EPYC), summing to 17 min.", "Together these used 8.5 vCPU-hours.", "These runs were for 3 cuts of its faces together."]}}